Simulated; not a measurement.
{"formula": "YAg6F12", "space_group": "R-3", "property": "relaxed structure and formation energy", "method": {"name": "r²SCAN", "program": "dft", "known_error": "On oxides and halides in our tests, it missed measured formation enthalpies by 0.07 eV per atom and volumes by 1% on average. Its competing phases and elements may have used any of our builds. Put on one zero, their energies agreed within 0.13 meV per atom in nine of ten, but about one magnetic run in fifty ended in another state."}, "notes": ["The hull is built from a list of measured and predicted phases of these elements, in the same method. Most of those were relaxed by a learned potential and then loosely by DFT, which in a few left the potential's cell as it was.", "In our tests the cohesive energies of 22 transition metals missed by 0.4 eV per atom on average, and a compound carries its elements' errors in proportion.", "A label such as F1 counts that element's sites, in the structure's order.", "The formation energy is relative to fcc Ag, hcp Y (ferromagnetic in r²SCAN, unlike the real metal; the moments lower that metal by about 40 meV per Y atom) and F₂ molecules.", "Our list of phases has no other structure of this formula, so none was compared.", "Without a U, r²SCAN can turn an insulating oxide or halide with moments into a metal.", "r²SCAN can give a metal moments that are too large, or that the real one lacks, and can choose the wrong order."], "caution": "Some of these results are doubtful; see the notes after them.", "values": {"formation_energy_eV_per_atom": -1.898, "energy_above_hull_meV_per_atom": 48, "cohesive_energy_eV_per_atom": 3.58, "band_gap_eV": 0.0, "states_at_fermi_level_per_eV_per_atom": 0.28, "unenhanced_sommerfeld_coefficient_mJ_per_K2_per_mol_of_atoms": 0.66, "density_g_per_cm3": 5.52, "volume_Å3_per_atom": 15.27, "magnetic_order": "ferromagnetic", "kind_of_order_is_decided_in_this_method": true, "net_moment_μB_per_formula_unit": 3.0, "dimensions_of_bonding": 3, "is_polar": false, "nearest_neighbours_Å": {"Y–F": 2.17, "Ag–F": 2.19}, "neighbours": {"Ag": "7 F at 2.19 to 2.88 Å", "Y": "6 F at 2.17 Å [YF₆ octahedron, angles 86 to 94°]", "F1": "4 Ag at 2.19 to 2.60 Å", "F2": "1 Y at 2.17 Å and 3 Ag (1 at 2.24, 1 at 2.52 and 1 at 2.88 Å)"}, "shortest_distances_of_other_pairs_Å": {"Ag–Ag": 3.67, "Ag–Y": 3.83}, "lowest_mixture_of_other_formulas": [{"formula": "Ag3F4", "space_group": "I-42d", "share_of_atoms": 0.368, "formation_energy_eV_per_atom": -1.241, "structure_is_by_analogy": true}, {"formula": "AgF2", "space_group": "Pbca", "share_of_atoms": 0.316, "formation_energy_eV_per_atom": -1.328, "structure_is_from": "the Materials Project"}, {"formula": "YAgF4", "space_group": "Pnma", "share_of_atoms": 0.316, "formation_energy_eV_per_atom": -3.386, "structure_is_by_analogy": true}], "energy_above_that_mixture_meV_per_atom": 48}, "structure": {"cell": {"a": 10.34, "c": 9.4}, "sites": [["Ag", "18f", 0.0383, 0.2513, 0.6462], ["Y", "3a", 0, 0, 0], ["F", "18f", 0.0103, 0.227, 0.3976], ["F", "18f", 0.0333, 0.1906, 0.8755]], "relaxed_in": "r²SCAN", "before_relaxation": {"source": "a calculated one from the Alexandria database", "space_group": "R-3", "cell": {"a": 10.654, "c": 9.485}, "sites": [["Ag", "18f", 0.0423, 0.2519, 0.6469], ["Y", "3a", 0, 0, 0], ["F", "18f", 0.0088, 0.2324, 0.4052], ["F", "18f", 0.0356, 0.1868, 0.8734]]}}, "notes_on_the_results": {"notes": ["A learned potential took the relaxation's first steps, and DFT finished it. Its relaxation looked for no distortion of lower symmetry, except any that an order of spins or orbitals brings. A separate calculation of its harmonic phonons, in the same method, gave an imaginary mode. That may mean that the crystal would distort at 0 K, but in a metal or a magnet it can also be only an error of that calculation. These values are for the structure as given.", "The states at the Fermi level are averaged over about 0.1 eV. Its bands overlap so little that this average may be what gives it most of them, so they and the Sommerfeld coefficient are only rough.", "Through its 7 F, Ag shares edges with 8 Ag and 1 Y, and corners with 2 Ag and 1 Y. Through its 6 F, Y shares edges with 6 Ag, and corners with 6 Ag.", "The relaxed crystal is itself among the listed phases, one from Alexandria.", "Any gap is under 0.05 eV, as the valence and conduction bands touch or nearly do. They are at most 0.04 eV apart."]}, "run_times": {"relaxation_and_ground_state": ["The learned potential PET-MAD, first guess at the structure, which DFT may not use (19 atoms): 12 s on 4 vCPUs (AMD EPYC).", "r²SCAN single point, 5 runs (spin-polarised): from 7 s (19 atoms, 54 k-points) to 7.7 min (76 atoms, 128 k-points) on 16 vCPUs, summing to 9.0 min.", "r²SCAN single point, 6 runs (light settings): from 9 s (19 atoms, 100 k-points) to 68 s (38 atoms, 50 k-points, spin-polarised) on 4 vCPUs, summing to 2.9 min.", "r²SCAN single point, 3 runs (spin-polarised): from 3 s (19 atoms, 325 k-points) to 5 s (76 atoms, 32 k-points, light settings) on one H100 GPU, summing to 12 s.", "r²SCAN relaxation, 3 runs (spin-polarised): from 18 s (19 atoms, 162 k-points, 6 steps) to 9.1 min (76 atoms, 48 k-points, 12 steps) on 16 vCPUs, summing to 12 min.", "r²SCAN single point with band energies, 2 runs (19 atoms, 8×8×8 k-mesh, spin-polarised): 4 s (bands at 18 k-points) and 4 s (bands at 138 k-points) on one H100 GPU.", "r²SCAN single point with band energies (19 atoms, 8×8×8 k-mesh, bands at 10 k-points, spin-polarised): 21 s on 16 vCPUs (AMD EPYC).", "Together these used 5.8 vCPU-hours and 20 s of an H100."]}}